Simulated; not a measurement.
{"formula": "Ac2MgH8", "space_group": "Imm2", "property": "electric field gradients and quadrupole couplings", "method": {"name": "r²SCAN", "program": "dft", "known_error": "In our tests on 74 crystals, 83 quadrupole couplings of various elements lay typically 10% from the measured ones, and within 25% four times in five, though small ones can be far off."}, "notes": ["The gradients are for atoms at rest. Vzz is the tensor's principal value of largest size. A coupling is the size of eQVzz/h, for the isotope's tabulated quadrupole moment Q (Stone, IAEA, INDC(NDS)-0833, 2021). A site's number counts its element's sites in the structure's order.", "We haven't compared a gradient at Ac with measurement, so the known error doesn't cover it.", "Our tests had no ²H.", "The values leave out spin–orbit coupling.", "The remaining notes are on the crystal's structure and ground state.", "The gap in r²SCAN is typically 20 to 30% too narrow, by our tests."], "caution": "Some of these results are doubtful; see the notes after them.", "values": {"sites": {"Ac": {"Vzz_1e21_V_per_m2": -8.12, "asymmetry": 0.92}, "Mg": {"Vzz_1e21_V_per_m2": 1.27, "asymmetry": 0.6, "Vzz_axis": "along c", "isotope": "25Mg", "quadrupole_coupling_size_MHz": 6.11, "highest_NQR_line_MHz": 1.73}, "H1": {"Vzz_1e21_V_per_m2": -0.32, "asymmetry": 0.16, "isotope": "2H", "quadrupole_coupling_size_MHz": 0.022, "highest_NQR_line_MHz": 0.017}, "H2": {"Vzz_1e21_V_per_m2": -0.178, "asymmetry": 0.01, "isotope": "2H", "quadrupole_coupling_size_MHz": 0.012, "highest_NQR_line_MHz": 0.009}, "H3": {"Vzz_1e21_V_per_m2": -0.188, "asymmetry": 0.93, "isotope": "2H", "quadrupole_coupling_size_MHz": 0.013, "highest_NQR_line_MHz": 0.013}}}, "structure": {"cell": {"a": 5.232, "b": 11.904, "c": 4.242}, "sites": [["Ac", "4d", 0, 0.3281, 0], ["Mg", "2a", 0, 0, 0.1136], ["H", "4c", 0.2501, 0, 0.4703], ["H", "4d", 0, 0.2055, 0.4965], ["H", "8e", 0.2416, 0.1293, 0.0026]], "relaxed_in": "r²SCAN", "starting_structure": "a calculated one from the Alexandria database"}, "ground_state": {"method": "r²SCAN", "program": "dft", "energy_above_hull_meV_per_atom": 32, "magnetic_order": "none"}, "notes_on_the_results": {"notes": ["Where the asymmetry is near 1, Vzz's sign and axis say little."]}, "run_times": {"this_property": ["r²SCAN single point with electric field gradients (11 atoms, 320 k-points): 12 s on 4 vCPUs (Intel Xeon)."]}}